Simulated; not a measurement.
{"formula": "Li2FeWO6", "space_group": "P1", "property": "refractive index and optical absorption", "method": {"name": "r²SCAN+U by independent particles, moved to HSE06's gap, without excitons, local fields, phonons or spin–orbit coupling", "program": "dft", "known_error": "We have no test on magnets, and in our tests on 54 other crystals with direct gaps over 1.2 eV, it missed the refractive index measured below the gap by 3% on average."}, "notes": ["HSE06 can hold up moments and open a false gap in a compound that is really a metal, as many with one d electron or a mixed valence are.", "The onsets share the error of HSE06's gap. In our tests on 44 magnetic insulators of 3d metals, HSE06 missed the measured gap, mostly an edge of absorption, by 0.7 eV on average, and was usually too wide.", "The remaining notes are on the crystal's structure and ground state.", "In our tests on oxides, the gap in r²SCAN with a U missed measured ones by 0.5 eV on average, and was about as often too wide as too narrow.", "r²SCAN+U can choose the wrong magnetic order, or give one to a crystal that really has none."], "caution": "Some of these results are doubtful; see the notes after them.", "structure": {"cell": {"a": 4.948, "b": 5.016, "c": 5.285, "alpha": 62.12, "beta": 89.85, "gamma": 61.53}, "sites": [["Li", "1a", 0, 0, 0], ["Li", "1a", 0.4943, 0.0096, 0.4815], ["Fe", "1a", 0.7721, 0.4489, 0.3403], ["W", "1a", 0.2763, 0.4371, 0.843], ["O", "1a", 0.0436, 0.5361, 0.1372], ["O", "1a", 0.184, 0.8934, 0.6632], ["O", "1a", 0.4068, 0.9491, 0.1314], ["O", "1a", 0.5463, 0.2942, 0.6281], ["O", "1a", 0.6672, 0.2825, 0.1448], ["O", "1a", 0.9143, 0.534, 0.6311]], "relaxed_in": "r²SCAN+U (U = 2.5 eV on Fe and 3 eV on W)", "starting_structure": "a calculated one from the Alexandria database"}, "values": {"refractive_index_at_long_wavelengths": 2.71, "electronic_permittivity": 7.35, "refractive_index_at_589_nm": 3.3, "refractive_index_at_589_nm_by_polarisation": {"at 56° from b": 2.58, "at 27° from c": 3.35, "at 34° from a": 3.87}, "birefringence_at_long_wavelengths": 0.528, "birefringence_at_589_nm": 1.291, "abbe_number": null, "onset_of_direct_absorption_at_1_per_μm_eV": 1.47, "onset_above_band_gap_eV": 0.15, "onset_of_direct_absorption_at_10_per_μm_eV": 1.84, "direct_absorption_at_589_nm_per_μm": 14, "efficiency_of_an_ideal_solar_cell_0.5_μm_thick_by_direct_absorption_percent": 27.8}, "ground_state": {"method": "r²SCAN+U", "program": "dft", "energy_above_hull_meV_per_atom": 110, "magnetic_order": "antiferromagnetic"}, "notes_on_the_results": {"notes": ["Every transition is moved up by 0.91 eV, which makes the least direct gap 1.46 eV, as in HSE06. The band gap in HSE06 is 1.32 eV, and without phonons nothing is absorbed between the two.", "The transition across r²SCAN+U's least direct gap is weak: its Kane energy 2|p|²/m is 0.04 eV, as a mean over polarisations. No transition at that point up to 3.0 eV higher has a mean Kane energy of 1 eV.", "Some polarisation reaches 1 per μm at 1.46 eV, and at 1.56 eV all of them do, a spread of 0.10 eV. The first polarisation lies at 14° from c and the last nearly perpendicular to the ac plane, 76° apart.", "Up to 8 eV, the mean ε₂, smoothed by 0.1 eV, has peaks of 7.4 at 2.4 eV, 6.1 at 4.1 eV and 6.6 at 6.3 eV.", "Light of 589 nm lies above the direct gap, so the index there is the real part of a complex one, which we haven't tested and which can change fast with the wavelength. The mean index doesn't rise from 656 nm to 486, where it is 3.27 and 2.39, so it has no Abbe number.", "Sunlight (AM1.5G) offers 35.4 mA/cm² above the band gap of 1.32 eV, of which a film 500 nm thick on a mirror, with no reflection at its front, absorbs 29.7 by direct transitions. With only the radiative loss of a perfect absorber with that gap, a film's efficiency would be 27.8%. That is as uncertain as the absorption near the edge.", "The shift exceeds the gap that it corrects, so the strength of the absorption near the edge is uncertain. Where that absorption is strong, the index is uncertain too, even at long wavelengths. In a magnet one shift for all transitions is crude, and those within an ion's own shell, which colour many such crystals, are missing. If p, d or f levels of W form a band edge, spin–orbit coupling mixes them, which can brighten a weak or forbidden transition, though not one that parity forbids, and can shrink the spread between polarisations.", "The remaining notes are on the crystal's structure and ground state.", "The crystal's relaxation began in space group R3 with 10 atoms in the primitive cell, and didn't keep that symmetry.", "Against the structure on which the magnetic orders were first compared, the lowest one's relaxation strains the crystal by up to 2.8% and shifts atoms by up to 0.11 Å."]}, "run_times": {"this_property": ["HSE06 single point with band energies (20 atoms, 40 k-points, bands at 8 k-points, spin-polarised): 1.7 min on 16 vCPUs (Intel Xeon).", "r²SCAN+U single point with independent-particle optics (20 atoms, 512 k-points, 141 bands, k·p interpolation between the k-points, spin-polarised): 5.4 min on 16 vCPUs (Intel Xeon).", "r²SCAN+U single point with independent-particle optics (20 atoms, 512 k-points, 1 k-point for the optics, 45 empty bands, spin-polarised): 3.8 min on 16 vCPUs (Intel Xeon).", "Together these used 2.9 vCPU-hours."]}}